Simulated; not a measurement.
{"formula": "Hf2Ga", "space_group": "I4/mcm", "property": "dilute substitutional solute", "of": {"solute": "Zr"}, "method": {"name": "r²SCAN supercell, relaxed in a fixed cell and corrected for its strain", "program": "dft", "known_error": "In pure non-magnetic metals, plain r²SCAN missed 22 measured heats of solution by 0.13 eV on average and up to 0.5, 32 changes of volume by 0.6 Å³ and up to 3.8, with transition metals' the worst, and 18 bindings with a vacancy by 0.07 eV and up to 0.2, and all three heats at saturation were 0.3 to 0.7 eV too high; no compound was checked."}, "notes": ["One atom of Zr took the place of one of Hf or Ga in a supercell of 48 atoms that repeats every 10.5 Å, and the atoms were relaxed in the fixed cell. Each of two unlike sites was calculated.", "The values leave out spin–orbit coupling."], "values": {"replaces": "Hf", "heat_of_solution_from_its_element_eV": -0.16, "chemical_potential_of_the_replaced_atom_for_that_heat_from_its_element_eV": -0.09, "heat_of_solution_at_saturation_eV": 0.03, "change_of_volume_Å3_per_solute_atom": 1.2}, "structure": {"cell": {"a": 6.682, "c": 5.263}, "sites": [["Hf", "8h", 0.1541, 0.6541, 0], ["Ga", "4a", 0, 0, 0.25]], "relaxed_in": "r²SCAN", "starting_structure": "a measured one from the Crystallography Open Database"}, "ground_state": {"method": "r²SCAN", "program": "dft", "energy_above_hull_meV_per_atom": 0, "magnetic_order": "none"}, "notes_on_the_results": {"notes": ["Its heat of solution on Hf is −0.16 eV, counted from ω-Zr (space group P6/mmm, lower in r²SCAN than its usual form), so dissolving it gives off heat. That is for the growth of the host that favours the solute most, with a chemical potential, counted from the element at 0 K, of −0.09 eV for Hf, in equilibrium with solid Hf₅Ga₃ from the Materials Project. The heat would be 0.83 eV on Ga, in the growth that favours each. So those differences needn't be site preferences. The Zr prefers the site of Hf to that of Ga by 1.16 eV where the host is grown poorest in Hf, and the site of Hf to that of Ga by 0.90 eV where it is poorest in Ga. At saturation the heat on Hf is 0.03 eV, with chemical potentials, counted from the elements at 0 K, of −0.11 eV for Zr and 0.00 eV for Hf, in equilibrium with elemental Hf and solid Hf₂Zr₃Ga₃ (structure by analogy). That heat depends on how stable solid Hf₂Zr₃Ga₃ really is, for which only a predicted structure was used. With little or no cost even then, it may dissolve far beyond the dilute limit, or form a compound that isn't listed.", "With the Zr on Hf, relaxing moves the nearest atoms: 4 Ga by under 0.01 Å; 7 Hf by 0.01 Å outwards on average. The Zr stays on the site, and as nearest neighbours has 4 Ga at 2.86 Å and 7 Hf at 2.89 to 3.35 Å. By the cell's stress and the host's bulk modulus, each atom of Zr would swell the crystal by 1.2 Å³, or 6% of a mean atom's volume. The Zr has next to no moment.", "On Ga the Zr would change the volume by +7.5 Å³, and has 2 Ga at 2.69 Å and 8 Hf at 2.92 Å.", "No site between the atoms was calculated. Each cell was relaxed again after the Zr had been pushed 0.3 Å off its place, so that no symmetry could hold it. That gained no more than 0.02 eV. A lower form may still have been missed. Zero-point motion and the entropy of vibrations are left out."]}, "run_times": {"this_property": ["Choice of a supercell: 4 s on 16 vCPUs (AMD EPYC).", "r²SCAN single point, 3 runs (6 atoms, 1,536 k-points): 16 to 20 s each on 4 vCPUs (AMD EPYC), summing to 54 s.", "r²SCAN single point, 4 runs (48 atoms): from 70 s (3×3×3 k-mesh, spin-polarised) to 3.7 min (192 k-points) on 16 vCPUs (AMD EPYC), summing to 9.0 min.", "r²SCAN relaxation in a fixed cell, 6 runs (48 atoms, 3×3×3 k-mesh): from 30 s (3 steps) to 2.2 min (6 steps) on 16 vCPUs (AMD EPYC), summing to 7.1 min.", "Together these used 4.4 vCPU-hours.", "Its runs, timed or not, include those on the perfect crystal, but not any shared ones behind its elements' energies and its competing phases."]}}